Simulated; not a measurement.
{"formula": "CsPd2F5", "space_group": "Imma", "property": "effective masses", "method": {"name": "r²SCAN without spin–orbit coupling or phonons, as the bare bands' conductivity masses, averaged over each edge's carriers at 300 K", "program": "The DFT code and BoltzTraP2 26.3.1", "known_error": "We have no test on magnets or on bands as narrow as its electrons', whose masses depend strongly on the functional, and whose real carriers often hop as small polarons."}, "notes": ["A carrier's mass is the harmonic mean over directions.", "The distance to the next band is the least at one k-point, among the states within 0.1 eV of the edge.", "The moments are held in their order, which a real crystal may have lost at 300 K. Another order, even of nearly the same energy, can halve or double a heavy mass.", "Coordinates of k are in the reciprocal axes of the conventional cell.", "The remaining notes are on the crystal's structure and ground state.", "r²SCAN can choose the wrong magnetic order, or give one to a crystal that really has none."], "caution": "Some of these results are doubtful; see the notes after them.", "values": {"electron_mass_mₑ": 4.8, "electron_masses_by_direction_mₑ": {"along c": 3.6, "along a": 5.5, "along b": 6.1}, "electron_density_of_states_mass_mₑ": 11, "effective_density_of_conduction_states_at_300_K_per_cm3": 9.8e+20, "conduction_bottom_at": "near k = (0.56, 0.39, 0.17)", "distance_to_the_next_conduction_band_of_its_spin_eV": 0.0, "hole_mass_mₑ": 1.4, "hole_masses_by_direction_mₑ": {"along a": 0.51, "along c": 14, "along b": 21}, "hole_density_of_states_mass_mₑ": 3.9, "effective_density_of_valence_states_at_300_K_per_cm3": 1.9e+20, "valence_top_at": "Γ", "distance_to_the_next_valence_band_of_its_spin_eV": 0.54}, "structure": {"cell": {"a": 6.47, "b": 7.925, "c": 10.732}, "sites": [["Cs", "4e", 0, 0.25, 0.6105], ["Pd", "4a", 0, 0, 0], ["Pd", "4c", 0.25, 0.25, 0.25], ["F", "4e", 0, 0.25, 0.9174], ["F", "16j", 0.2542, 0.0736, 0.1204]], "relaxed_in": "r²SCAN", "starting_structure": "a measured one from the Crystallography Open Database"}, "ground_state": {"method": "r²SCAN", "program": "dft", "energy_above_hull_meV_per_atom": 0, "magnetic_order": "antiferromagnetic"}, "notes_on_the_results": {"notes": ["The gap of these bands, 0.94 eV, is well under HSE06's, 2.63, so their edges may be other states than the real ones, or have other shapes.", "The remaining notes are on the crystal's structure and ground state.", "Without a U, the gap in r²SCAN of a compound with moments on an open d shell can be several times too narrow."]}, "run_times": {"this_property": ["r²SCAN single point with band energies, 6 runs (16 atoms, 144 k-points, spin-polarised): from 15 s (bands at 1 k-point) to 68 s (bands at 320 k-points) on 16 vCPUs (AMD EPYC), summing to 4.5 min.", "BoltzTraP2, band interpolation and Boltzmann transport (16 atoms, 8 bands, 573 irreducible k-points): 6 s on 4 vCPUs (Intel Xeon).", "Together these used 72 vCPU-minutes."]}}